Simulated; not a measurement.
{"formula": "CrOCl", "space_group": "Pmmn", "property": "the elastic constants, and the bulk, shear and Young's moduli", "method": {"name": "small strains, starting from the crystal as relaxed in r²SCAN+rVV10", "program": "our DFT code", "run_in": "r²SCAN+rVV10", "as_run": ["Our DFT code strained the relaxed crystal, in r²SCAN+rVV10."], "by_quantity": ["bulk modulus: r²SCAN+rVV10, Hill's mean"], "in_general": "The cell is strained slightly along each independent direction, its atoms are relaxed, and the elastic constants are read from the stresses, in the ground state's own method and magnetic order. The moduli are Hill's means for a dense polycrystal at 0 K. They say how a perfect crystal gives at first, and nothing of when it yields or breaks. Our DFT code, VASP or ABINIT gives the forces and stresses, and our own scripts fit the constants to them. Outside our DFT code they also relax the atoms, and they correct VASP's stress for its cutoff."}, "notes": ["Our DFT code strained the relaxed crystal, in r²SCAN+rVV10."], "caution": "Some of these results are doubtful; see the notes after them.", "values": {"bulk_modulus_in_GPa": 50, "shear_modulus_in_GPa": 36, "Young's_modulus_in_GPa": 87}, "structure": {"origin_choice": 2, "cell": {"a": 3.183, "b": 3.85, "c": 7.702}, "sites": [["Cr", "2a", 0.25, 0.25, 0.109], ["O", "2b", 0.25, 0.75, 0.0539], ["Cl", "2b", 0.25, 0.75, 0.6717]], "relaxed_in": "r²SCAN+rVV10", "starting_structure": "a calculated one from the Materials Project"}, "notes_on_the_results": {"notes": ["Elastic constants in GPa (atoms relaxed under strains of about 1%, x along a and y in the plane of a and b): C₁₁ = 194, C₁₂ = 35.7, C₁₃ = 16.4, C₂₂ = 264, C₂₃ = 12.3, C₃₃ = 34.6, C₄₄ = 14.0, C₅₅ = 16.8, C₆₆ = 62.2.", "A polycrystal, by Hill's mean: bulk modulus 50.3 GPa, shear modulus 35.7 GPa, Young's modulus 86.7 GPa, Poisson's ratio 0.21. The crystal is so anisotropic that the mean is only a rough guide, since Reuss's and Voigt's bounds put the bulk modulus between 31.6 and 69.1 GPa and the shear modulus between 24.3 and 47.2 GPa."]}, "run_times": {"this_calculation": ["Our DFT code, r²SCAN+rVV10 relaxation in a fixed cell for the elastic constants, 7 runs (6 atoms, 180 k-points, spin-polarised): from 4 s (1 step) to 8 s (5 steps) on 16 vCPUs (AMD EPYC), summing to 47 s."]}}